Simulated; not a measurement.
{"formula": "MgSe", "space_group": "Fm-3m", "property": "pair of antisites", "of": {"defect": "Mg and Se on each other's sites", "ends_as": "another defect, in which an exchanged atom lies far from the site that it was given", "charge": 0}, "method": {"name": "r²SCAN supercell, relaxed in a fixed cell", "program": "dft", "known_error": "It wasn't checked against measurement; in seven tests a larger cell changed it by up to 0.34 eV, and may change it by more where the two atoms aren't neighbours or leave their sites."}, "notes": ["Two nearby atoms of unlike elements, from among Mg and Se, were exchanged in a supercell of 64 atoms that repeats every 10.9 Å, and all atoms were relaxed in the fixed cell.", "Only the neutral defect was calculated, though in a crystal with a gap a charged one may cost less.", "The remaining notes are on the crystal's structure and ground state.", "A real form can lie above another if it is made at high pressure or temperature. DFT can also misrank two forms, as r²SCAN puts rutile above anatase, and hcp Co above bcc.", "The gap in r²SCAN is typically 20 to 30% too narrow, by our tests."], "caution": "Some of these results are doubtful; see the notes after them.", "structure": {"cell": {"a": 5.473}, "sites": [["Mg", "4a", 0, 0, 0], ["Se", "4b", 0.5, 0.5, 0.5]], "relaxed_in": "r²SCAN", "starting_structure": "a measured one from the Crystallography Open Database"}, "values": {"energy_to_exchange_two_nearby_atoms_eV": 8.55}, "ground_state": {"method": "r²SCAN", "program": "dft", "energy_above_hull_meV_per_atom": 11, "magnetic_order": "none"}, "notes_on_the_results": {"notes": ["The cheapest pair that stays exchanged is Mg–Se (4.74 Å), whose exchange takes 8.55 eV.", "The exchanged Se ends 1.8 Å from the site that it was given, so the energy is that of what the swap turns into, and not of a plain pair of antisites. The distances that shorten by 0.4 Å or more, to under 3.6 Å, are 1 Se–Se from 2.74 to 2.30 Å, 3 Mg–Se from 3.87 to 2.57 Å, 2 Mg–Se from 3.87 to 2.82 Å, 6 Mg–Mg from 3.87 to 3.44 Å, 2 Se–Se from 3.87 to 3.22 Å, 1 Mg–Se from 4.74 to 3.57 Å and 1 more, which may include new bonds. Besides, 2 Se and 1 Mg move by 1.0 to 1.8 Å.", "The crystal's gap in r²SCAN is 2.47 eV, and the swap leaves 4.0 electrons in it, about 0.6 eV above the valence band.", "A learned potential (PET-OMat) gave DFT its first guess. It also pushed the atoms around this pair to look for other minima, and the lowest that it reached in that way led DFT to the form that counts. Mg–Se (2.74 Å) doesn't count, since on relaxing one of the two atoms goes back to its own site.", "The remaining notes are on the crystal's structure and ground state.", "The crystal lies 11 meV per atom above another structure of this formula, one from the Materials Project in space group P6_3mc."]}, "run_times": {"this_property": ["The learned potential PET-OMat, relaxations of a supercell with an antisite pair, 2 runs (64 atoms, 1 defect position): 20 to 38 s each on 16 vCPUs (AMD EPYC).", "r²SCAN relaxation in a fixed cell, 3 runs (64 atoms, 4 k-points): from 35 s (5 steps) to 71 s (16 steps) on 16 vCPUs (AMD EPYC), summing to 2.4 min.", "r²SCAN single point, 4 runs: from 5 s (2 atoms, 128 k-points) to 2.2 min (64 atoms, 4 k-points, spin-polarised) on 4 vCPUs (AMD EPYC), summing to 4.4 min.", "r²SCAN single point, 3 runs (64 atoms): from 43 s (4 k-points, spin-polarised) to 98 s (3×3×3 k-mesh) on 16 vCPUs (AMD EPYC), summing to 3.1 min.", "Together these used 2.0 vCPU-hours.", "Its runs, timed or not, include those on the perfect crystal."]}}